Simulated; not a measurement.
{"formula": "Ag2In2SiSe6", "space_group": "Cc", "property": "surface energy and band edges", "of": {"face": "(1 0 0)", "terminations": ["AgSe2, with Se at 0.36 Å beneath it as cut", "In, with Se at 0.11 Å beneath it as cut"]}, "method": {"name": "r²SCAN+rVV10 on a slab", "program": "dft"}, "notes": ["The cut breaks 4.2 Ag–Se (2.65 to 2.70 Å) and 2.1 In–Se (2.62 Å) bonds per nm², for the two new faces together.", "The slab's two sides differ, so its energy and stress are their means, and any pair of numbers is in the order of the terminations.", "The slab is bare and stoichiometric. A learned potential (PET-OMat) chose its cut.", "The remaining notes are on the crystal's structure and ground state.", "r²SCAN+rVV10 puts Cu's and Ag's filled d levels too high, so such a compound's gap is typically 0.6 to 1.1 eV too narrow, and can close."], "caution": "Some of these results are doubtful; see the notes after them.", "structure": {"cell": {"a": 12.702, "b": 7.45, "c": 12.642, "beta": 109.45}, "sites": [["Ag", "4a", 0, 0.0918, 0], ["Ag", "4a", 0.2013, 0.2931, 0.6633], ["In", "4a", 0.0198, 0.4047, 0.3087], ["In", "4a", 0.3376, 0.0598, 0.0079], ["Si", "4a", 0.2723, 0.2356, 0.25], ["Se", "4a", 0.0107, 0.2617, 0.494], ["Se", "4a", 0.1962, 0.0058, 0.8043], ["Se", "4a", 0.1976, 0.2674, 0.0619], ["Se", "4a", 0.2285, 0.4796, 0.335], ["Se", "4a", 0.392, 0.2391, 0.6214], ["Se", "4a", 0.4598, 0.2466, 0.2946]], "relaxed_in": "r²SCAN+rVV10", "starting_structure": "a calculated one from the Materials Project", "slab": {"atoms": 66, "thickness_A": 18.0, "surface_cell": {"a": 7.45, "b": 12.64, "gamma": 90.0}}}, "values": {"mean_surface_energy_J_per_m2": null, "ionisation_energy_eV": null, "electron_affinity_eV": null}, "ground_state": {"method": "r²SCAN+rVV10", "program": "dft", "energy_above_hull_meV_per_atom": 0, "magnetic_order": "none"}, "notes_on_the_results": {"notes": ["As cut, the slab has an electric field inside, from a polar cut or from charge that passes between its sides, and it wasn't relaxed. Another termination of this face needn't have one. Such a field tilts a slab's levels, and makes its energy depend on its thickness. So its figures are unreliable, and none is given as a value."], "on_the_method": {"known_error": "None applies, since it gives no value."}}, "run_times": {"this_property": ["The learned potential PET-OMat, first guess at the structure, which DFT may not use (22 atoms): 9 s on 4 vCPUs (AMD EPYC).", "The learned potential PET-OMat, screening and relaxations of candidate slabs, 5 runs (at most 128 atoms): from 68 s (1 face) to 6.0 min (14 faces) on 16 vCPUs, summing to 13 min.", "r²SCAN+rVV10 single point, 35 runs: from 17 s (22 atoms, 48 k-points) to 15 min (132 atoms, 20 k-points, cell with vacuum) on 16 vCPUs, summing to 1.7 h.", "r²SCAN+rVV10 relaxation in a fixed cell, 3 runs (44 atoms, 6 k-points, cell with vacuum): from 65 s (7 steps) to 91 s (9 steps) on 16 vCPUs (AMD EPYC), summing to 3.7 min.", "r²SCAN+rVV10 single point with band energies, 2 runs (22 atoms, bands at 1 k-point): 14 s (32 k-points) and 14 s (30 k-points) on 16 vCPUs (AMD EPYC).", "HSE06 single point (22 atoms, 30 k-points): 42 s on 32 vCPUs (AMD EPYC).", "Together these used 33 vCPU-hours.", "These runs were for 9 cuts of its faces together."]}}